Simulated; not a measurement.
{"formula": "NaPbMnCl6", "space_group": "C2", "property": "orbital make-up of the electronic states", "method": {"name": "r²SCAN+U+rVV10 (U = 1.7 eV on Mn), with Löwdin's projections of the states", "program": "our DFT code", "known_error": "In our tests on eleven compounds of Cr to Ni, VASP's U, which acts on other orbitals than our DFT code's, gave the d states 1 to 9 points more of the valence edge, in one made the lowest empty state another band's, and moved the d states' centre up by up to 0.4 eV and the anion's p down by up to 0.6 in the five where those were compared, while another choice of orbitals often changes a share by 10 to 60% of itself."}, "notes": ["Our DFT code projects the states on free atoms' orbitals, made orthogonal by Löwdin's method, and our own script averages over energy, so counts and shares are approximate.", "A shell's centre is the mean energy of the middle 80% of its filled states, over all its element's atoms, and its marks are the means around their 10% and 90% points. Its count includes its share of the bonds, so a formally empty shell has one too.", "Energies are from the valence-band top, and states are counted down to −12 eV, or −17 for Pb 6s, Pb 6p and Cl 3p. A shell may have gaps between its marks, so its centre is a mean and needn't be a level. Weight in a distant band can pull a mark far out, and the centre too.", "The U lowers the filled states of the shell that it acts on and raises the empty ones, so these figures depend on its size.", "The shares of the highest filled and the lowest empty state are means over any states that are degenerate with them. Those within 0.3 eV can differ, since a flatter band nearby can outweigh that state.", "The rest of the states lies in shells that aren't named, such as most elements' outer s, or in no orbital, as between the atoms. Most metals' empty p shells aren't projected on, so their neighbours' counts and shares take in part of that weight.", "These states are calculated without spin–orbit coupling, which would split Pb 6p.", "The remaining notes are on the crystal's structure and ground state.", "In our tests on five chlorides and bromides, the gap in r²SCAN with a U was up to 1.5 eV too narrow.", "r²SCAN+U+rVV10 can choose the wrong magnetic order, or give one to a crystal that really has none."], "caution": "The crystal's structure or ground state is in some doubt; see the notes after the results.", "structure": {"cell": {"a": 6.725, "b": 11.396, "c": 6.081, "beta": 91.11}, "sites": [["Na", "2a", 0, 0, 0], ["Pb", "2b", 0, 0.3182, 0.5], ["Mn", "2a", 0, 0.6621, 0], ["Cl", "4c", 0.14, 0.809, 0.2234], ["Cl", "4c", 0.1498, 0.5201, 0.218], ["Cl", "4c", 0.1905, 0.1565, 0.2532]], "relaxed_in": "r²SCAN+U+rVV10 (U = 1.7 eV on Mn)", "starting_structure": "a calculated one from the Alexandria database"}, "values": {"filled_shells": {"Pb 6s": {"electrons_per_atom": 1.9, "centre_eV": -6.11, "lower_mark_eV": -7.9, "upper_mark_eV": -0.7}, "Pb 6p": {"electrons_per_atom": 1.2, "centre_eV": null, "lower_mark_eV": null, "upper_mark_eV": -1.5}, "Mn 3d": {"electrons_per_atom": 5.0, "centre_eV": -3.85, "lower_mark_eV": -4.7, "upper_mark_eV": -1.5}, "Cl 3p": {"electrons_per_atom": 5.5, "centre_eV": -2.0, "lower_mark_eV": -3.8, "upper_mark_eV": -0.8}}, "shares_within_0.3_eV_of_the_valence_band_top_percent": {"Cl 3p": 71, "Mn 3d": 16, "Pb 6s": 8, "Pb 6p": 3, "the rest": 2}, "shares_within_0.3_eV_of_the_conduction_band_bottom_percent": {"Cl 3p": 57, "Mn 3d": 36, "Pb 6p": 2, "Pb 6s": 2, "the rest": 3}, "shares_of_the_highest_filled_state_percent": {"Cl 3p": 72, "Mn 3d": 13, "Pb 6s": 11, "Pb 6p": 2, "the rest": 2}, "shares_of_the_lowest_empty_state_percent": {"Cl 3p": 55, "Mn 3d": 37, "Pb 6p": 4, "the rest": 3}, "other_spins_edge_below_the_valence_band_top_eV": 0.18, "other_spins_edge_above_the_conduction_band_bottom_eV": 2.67, "top_and_bottom_have_opposite_spins": false}, "ground_state": {"method": "r²SCAN+U+rVV10", "program": "our DFT code", "energy_above_hull_meV_per_atom": 45, "magnetic_order": "ferromagnetic"}, "notes_on_the_results": {"notes": ["Part of Pb 6p lies far down, among the s bands, which pull its lower mark down to −14.3 eV, and can pull its centre too, which comes out at −4.67 eV, so neither is given as a value.", "The remaining notes are on the crystal's structure and ground state.", "The crystal's relaxation began in space group P312 with 9 atoms in the primitive cell, and didn't keep that symmetry.", "The electrons with a U may settle in several states, and this is the lowest that a search found in this cell."]}, "run_times": {"this_property": ["Our DFT code, r²SCAN+U+rVV10 single point with density of states (9 atoms, 5×5×5 k-mesh, 900-point k-mesh for the density of states, spin-polarised): 2.7 min on 16 vCPUs (Intel Xeon)."]}}